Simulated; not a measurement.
{"formula": "MgZnSe2", "space_group": "P-4m2", "property": "a dopant's or impurity's charge states, levels and formation energy", "of": {"defect": "Ca on Zn's site"}, "series": ["Guests on Zn's site in MgZnSe2 (P-4m2)", "Ca on Zn's site in different crystals"], "results": {"r²SCAN+rVV10": {"method": {"name": "r²SCAN+rVV10 supercell at one k-point, searched from several starting structures in PBEsol, corrected for its size, and set against HSE06's band edges, with the energies of the states that are stable or nearly so from a larger supercell of 96 atoms", "program": "VASP 6.6.1 for the supercells and the alignment of the band edges, and our DFT code for the host's permittivities, gap in HSE06 and competing phases, with our own scripts for the search, the relaxations and the size correction", "known_error": "As it's run here, against 16 measured levels of s and p elements on a site (12 in Si or Ge), this method was 0.09 eV off on average, or 7% of the gap (34% at worst), where guessing mid-gap is 31% off. That passed our mark. It gave no value for 2 more. The tests of the method as it's run here weren't blind: the calculation, and our rules for which values count, were refined after results on those cases had been seen, though nothing was fitted to them. Formation energies were checked only for 8 interstitial 3d metals in Si, and were 0.43 eV (16%) from measured ones on average, and mostly too low.", "formation_energies": "They are VASP's, all lowered by 0.01 eV, which is our DFT code's difference from it on single points at a charge of 0, each with its own elements. That is because VASP's PAW files here are lighter."}, "values": {"host_band_gap_in_HSE06_eV": 2.94, "stable_charges": [0], "transition_levels": [], "formation_energy_with_fermi_level_at_valence_band_top_eV": {"+2": 1.5, "0": 1.01}, "formation_energy_with_fermi_level_in_mid_gap_eV": 1.01, "growth_for_these_energies": {"favours_the_defect": "most", "chemical_potentials_from_elements_at_0_K_eV": {"Ca": -4.58, "Zn": -1.59}, "in_equilibrium_with": ["the phases into which the crystal would decompose, in its place", "solid ZnSe from the Materials Project", "solid CaSe from the Materials Project"]}}, "bader_charges": {"method": "Bader's partition of r²SCAN+rVV10's density in our DFT code, on VASP's structures and spins, in units of e. They are usually much smaller than formal charges.", "by_the_cell's_charge": {"0": {"guest": 1.48, "atom_that_it_replaces": 0.85, "nearest_neighbours": [{"element": "Se", "count": 4, "mean_charge": -1.4, "in_the_perfect_crystal": -1.25}]}}}, "second_code": {"method": "Our DFT code repeated the stable states in r²SCAN+rVV10 as single points on VASP's structures and spins, with its own PAW files and its own energies of the elements. It then searched each for a lower electronic state, with the spin free and the atoms held. The structures, the band edges, any change in a larger supercell and any hydrogen-like estimate are taken from the first calculation, so those aren't checked.", "formation_energy_from_the_elements_in_mid_gap": {"VASP_eV": -1.97, "dft_eV": -1.98, "difference_as_percent": -0.4}, "search_by_charge": {"0": "It found no state more than 0.05 eV lower."}}}, "HSE06": {"method": {"name": "HSE06 supercell at one k-point, with the atoms relaxed from where r²SCAN+rVV10 left them after a search in PBEsol, and corrected for its size, with r²SCAN+rVV10's changes of energy in a larger supercell of 96 atoms", "program": "Our DFT code, after the semilocal runs in VASP 6.6.1, with our own scripts for the search, the relaxations and the size correction", "known_error": "As it's run here, against 18 measured levels of s and p elements on a site (13 in Si or Ge), this method was 0.08 eV off on average, or 9% of the gap (36% at worst), and mostly too high, where guessing mid-gap is 32% off. That passed our mark. The tests of the method as it's run here weren't blind: the calculation, and our rules for which values count, were refined after results on those cases had been seen, though nothing was fitted to them."}, "values": {"host_band_gap_eV": 2.94, "stable_charges": [0], "transition_levels": []}}, "DD-RSH-CAM": {"method": {"name": "DD-RSH-CAM supercell at one k-point, with the atoms relaxed from where r²SCAN+rVV10 left them after a search in PBEsol, and corrected for its size, with r²SCAN+rVV10's changes of energy in a larger supercell of 96 atoms", "program": "Our DFT code, after the semilocal runs in VASP 6.6.1, with our own scripts for the search, the relaxations and the size correction", "known_error": "As it's run here, against 16 measured levels of s and p elements on a site (13 in Si or Ge), this method was 0.10 eV off on average, or 10% of the gap (42% at worst), and mostly too high, where guessing mid-gap is 31% off. That passed our mark. It gave no value for 2 more. The tests of the method as it's run here weren't blind: the calculation, and our rules for which values count, were refined after results on those cases had been seen, though nothing was fitted to them."}, "values": {"host_band_gap_eV": 3.75, "stable_charges": [2, 0], "further_charges_may_be_stable": true, "transition_levels": [{"charges": "+2/0", "above_valence_band_eV": 0.22, "below_conduction_band_eV": 3.53}]}}}, "agreement": "The functionals r²SCAN+rVV10, HSE06 and DD-RSH-CAM disagree on whether this defect can turn positive (a donor level): in r²SCAN+rVV10 and HSE06 it is stable at a charge of 0; in DD-RSH-CAM at +2 and 0. A level counts here however deep it is, and needn't dope the crystal. Further charges may be stable in DD-RSH-CAM. No level has a value in two of them. These results aren't independent: the hybrids start from r²SCAN+rVV10's structures and spins, or from each other's, and try no other charge, and r²SCAN+rVV10 takes HSE06's band edges.", "formation_energy_from_the_elements_in_mid_gap": {"about": "The guest comes from its element at 0 K, and any atom that it replaces returns to its own, so no compound limits their chemical potentials. The Fermi level is in the middle of HSE06's gap, and each method has its own lowest charge there. The elements have r²SCAN's structures and magnetic orders in each method, but for weak moments and moves worth under 0.05 eV, and any change that r²SCAN found in a larger supercell is added in each. Unless it's noted otherwise, the r²SCAN and rev-vdW-DF2 values are VASP's, shifted by our DFT code's difference from it on single points in r²SCAN. The HSE06 value comes from the same code and supercells as its levels, with no dispersion forces. The rev-vdW-DF2 value comes from single points in VASP on r²SCAN's structures and spins, at each charge within 0.5 eV of the lowest in r²SCAN. HSE06's and rev-vdW-DF2's formation energies haven't been checked against measurements.", "r²SCAN+rVV10": {"program": "VASP, shifted towards our DFT code", "charge": 0, "energy_eV": -1.98}, "HSE06": {"program": "our DFT code", "charge": 0, "energy_eV": -1.63, "by_charge_with_fermi_level_at_valence_band_top_eV": {"0": -1.63}}, "rev-vdW-DF2": {"program": "VASP, shifted towards our DFT code", "charge": 0, "energy_eV": -1.72}, "agreement": {"on_the_sign": "they agree", "spread_eV": 0.35, "spread_as_percent_of_the_mean_size": 20}}, "explaining_quantities": {"about": "These are for the first supercell, and the charges that came out stable, except those whose energy is only an estimate. Each functional relaxes from the last one's structure, and stops once it's predicted to gain under 8 meV more (16 in r²SCAN, after its first step), so distances may be a few hundredths of an Å off its own minimum, or still the last one's. One k-point can split bonds that should be equal, by as much as 6% for a soft centre in a narrow gap, and so a splitting of that size doesn't show a real distortion. A guest's move off its site may be false too. Orbitals are Kohn–Sham ones at the supercell's one k-point, which misses the band edges, and count from that functional's own valence-band top with no correction for the cell's charge, so they aren't transition levels. The nearest atoms needn't all be bonded.", "host_band_edges_on_r²SCAN+rVV10's_structure_with_the_mean_potentials_aligned": {"r²SCAN+rVV10": {"valence_band_top_eV": 0.0, "conduction_band_bottom_eV": 2.42}, "HSE06": {"valence_band_top_eV": -0.35, "conduction_band_bottom_eV": 2.6}}, "host_static_permittivity_in_r²SCAN_principal_values": [7.8, 8.1, 8.1], "r²SCAN+rVV10": {"moments_and_shares": "within VASP's atomic spheres", "nearest_atoms_of_the_replaced_atom_Å": {"Se": [2.47, 2.47, 2.47, 2.47]}, "by_charge": {"0": {"no_atom_moved_in_this_functional": true, "nearest_atoms_Å": {"Se": [2.76, 2.76, 2.77, 2.77]}, "guest_off_its_site_Å": 0.01, "largest_move_of_a_host_atom_Å": 0.31, "the_cell's_moment_μB": 0, "highest_filled_orbital": {"eV": -0.22, "percent_on_the_guest": 1}, "lowest_empty_orbital": {"eV": 3.43, "percent_on_the_guest": 1}}}}, "HSE06": {"moments_and_shares": "Hirshfeld's and Voronoi's, in our DFT code", "nearest_atoms_of_the_replaced_atom_Å": {"Se": [2.47, 2.47, 2.47, 2.47]}, "by_charge": {"0": {"no_atom_moved_in_this_functional": true, "nearest_atoms_Å": {"Se": [2.76, 2.76, 2.77, 2.77]}, "guest_off_its_site_Å": 0.01, "largest_move_of_a_host_atom_Å": 0.31, "the_cell's_moment_μB": 0, "highest_filled_orbital": {"eV": -0.25, "percent_on_the_guest": 1}, "lowest_empty_orbital": {"eV": 4.02, "percent_on_the_guest": 2}}}}, "DD-RSH-CAM": {"moments_and_shares": "Hirshfeld's and Voronoi's, in our DFT code", "nearest_atoms_of_the_replaced_atom_Å": {"Se": [2.48, 2.48, 2.48, 2.48]}, "by_charge": {"+2": {"nearest_atoms_Å": {"Se": [2.74, 2.76, 2.8, 3.25, 3.28], "Mg": [3.29, 3.32]}, "guest_off_its_site_Å": 1.57, "largest_move_of_a_host_atom_Å": 1.11, "the_cell's_moment_μB": 0, "highest_filled_orbital": {"eV": -0.16, "percent_on_the_guest": 3}, "lowest_empty_orbital": {"eV": 3.45, "percent_on_the_guest": 2}}, "0": {"nearest_atoms_Å": {"Se": [2.73, 2.73, 2.73, 2.74]}, "guest_off_its_site_Å": 0.01, "largest_move_of_a_host_atom_Å": 0.26, "the_cell's_moment_μB": 0, "highest_filled_orbital": {"eV": -0.25, "percent_on_the_guest": 1}, "lowest_empty_orbital": {"eV": 4.83, "percent_on_the_guest": 2}}}}}, "structure": {"host": {"relaxed_in": "r²SCAN+rVV10", "relaxed_by": "our DFT code", "cell": {"a": 4.081, "c": 5.816}, "sites": [["Mg", "1a", 0, 0, 0], ["Zn", "1c", 0.5, 0.5, 0.5], ["Se", "2g", 0, 0.5, 0.2628]], "starting_structure": "an ordered model of a disordered alloy, made by putting other elements into a structure from the Materials Project or the Crystallography Open Database and relaxing it with the learned potential PET-OMat"}, "defect_in_r²SCAN+rVV10": {"supercell_vectors_Å": [[-4.081, -8.161, -5.816], [4.081, -8.161, 5.816], [-8.161, 4.081, 5.816]], "the_16_nearest_atoms_from_the_guest_by_charge_Å": {"0": [["Se", -0.01, -2.26, 1.58], ["Se", -0.01, 2.28, 1.56], ["Se", -2.28, 0.0, -1.56], ["Se", 2.29, 0.01, -1.56], ["Zn", 0.01, -4.12, 0.01], ["Zn", -0.03, 4.14, 0.0], ["Zn", 4.16, 0.03, 0.02], ["Mg", 2.08, -2.07, -2.97], ["Mg", 2.08, -2.09, 2.97], ["Zn", -4.18, -0.01, -0.04], ["Mg", 2.08, 2.09, -2.97], ["Mg", -2.09, -2.07, 2.98], ["Mg", 2.07, 2.12, 2.97], ["Mg", -2.12, -2.06, -2.98], ["Mg", -2.09, 2.11, 2.97], ["Mg", -2.1, 2.07, -2.99]]}}}, "notes": {"on all the methods": ["Charges from +2 to −2 were calculated, in a supercell of 48 atoms whose images lie 10.8 Å apart. There, at one mean-value k-point, away from Γ, VASP relaxed 35 defect structures with PBEsol, and then, with r²SCAN+rVV10, the best at each charge that the defect held. A relaxation stops, often at its first step in the second functional, once it is predicted to gain under 4 meV more in the first or 8 meV in the second (16 after its first step), and that gain is counted. One that runs out of steps may have up to 50 meV left. The size correction (after Kumagai and Oba) uses a static permittivity of 7.8 to 8.1 by axis. Of the structures in PBEsol, 16 began from random distortions, at charges of +2 and 0, and twelve of these came to no usable end. Where PBEsol left other forms near the best there, the lowest few were relaxed in r²SCAN+rVV10 too. Last, one in PBEsol began from the best structure of a nearby charge. That stage found no clearly lower state that is counted.", "An electron that might trap itself beside it wasn't sought.", "Only the nearest neighbours are listed, so longer bonds may be left out.", "Every value leaves out spin–orbit coupling, which in r²SCAN+rVV10 narrows the host's gap by 0.12 eV (5%).", "The host was relaxed with its symmetry kept. On a coarser k-mesh that both codes took, VASP's gap with the supercell's PAW files differs from our DFT code's in HSE06 by −0.015 eV (−0.5%), and in DD-RSH-CAM by −0.023 eV (−0.6%).", "DD-RSH-CAM's share of exact exchange comes from the electronic permittivity in r²SCAN, and wasn't made self-consistent. Fitted to the screening in the random-phase approximation on r²SCAN's bands, its inverse range is 1.19 Å⁻¹.", "The search can still miss a lower structure. In 91 settled defects of a random sample, twelve further random starting structures at each charge that they held lowered the least energy at some Fermi level by over 0.1 eV in 11, in r²SCAN's first supercell. The median of those falls was 0.4 eV (17% of the gap), and the largest 1.9 eV. Counting unstable charges too, 27 of 424 states fell by over 0.1 eV. This record's values include no such further random structures.", "To scale any error here, 0.1 eV is 3.4% of this crystal's gap in HSE06. The tests and other runs of ours that the methods' notes cite mostly used earlier builds of the programs."], "on r²SCAN+rVV10": ["Aligned by the mean electrostatic potential, HSE06's valence-band top lies 0.35 eV below r²SCAN+rVV10's, and its conduction-band bottom 0.18 eV above r²SCAN+rVV10's, whose gap is 2.42 eV with the supercell's settings. Unless it is said below, a deep level stays put while those edges move, so its depth changes by that edge's shift.", "With r²SCAN+rVV10, VASP also relaxed the states that are stable or nearly so in a larger supercell, of 96 atoms whose images lie 14.2 Å apart, and corrected them likewise. That changed their energies by +0.02 eV at 0. The results include those changes, while the structures are the first cell's. Any other charge takes the change of the nearest one that was repeated. Counting from the valence-band top, the first cell alone gave no level in the gap.", "The defect is neutral at every Fermi level, with no level in the gap. No positive state was found to be stable in the gap (though the crossing (+2/0) lies only 0.24 eV inside the valence band).", "At a charge of 0, it has 4 Se at 2.76 Å, where Zn had 4 Se at 2.46 Å.", "At a charge of +2 it or the atoms near it can rearrange, but the best such structure that was found misses being stable by 0.49 eV where it comes nearest: it has 5 Se at 2.77 to 3.29 Å and 2 Mg at 3.30 to 3.35 Å, where Zn had 4 Se at 2.46 Å, and lies 1.6 Å off the site, and one Se atom has moved 1.1 Å towards the defect's site, and two Se have formed a bond of 2.42 Å.", "These energies put the crystal 29 meV per atom above its competing phases of other formulas, which is within the functional's error, so it is taken as level with them, which narrows the chemical potentials' range or fixes them.", "The supercell's shape and volume were held, and the strain around this Ca reaches its images, so the formation energies may be too high or too low.", "HSE06 often makes so wide a gap too narrow, by a few tenths of an eV or, in the widest, by over 2 eV, so levels may lie further from one edge or both than is given, and one just inside the true gap may be missed. The edges' error also passes into the formation energies of charged states, and of those with a shallow or localised carrier.", "The chemical potentials rest on energies at 0 K in r²SCAN+rVV10, by our DFT code, of the elements, the host and any competing phases, each relaxed within its symmetry and searched for lower magnetic states in small cells. Those phases were picked from lists of known and predicted crystals by earlier calculations and learned potentials' estimates, so one may have been missed. Unmeasured cells that seem to be only the host with a little of the guest weren't counted.", "The formation energy depends only on the difference between the two chemical potentials, and other pairs may give the same."], "on HSE06": ["Our DFT code then relaxed the perfect cell and two of the defect's structures in HSE06, on the same lattice but without dispersion forces. The perfect cell's atoms moved by up to 0.01 Å, which gained 0.00 eV, and the defect's structures were given the same moves beforehand. The valence-band top and the gap of 2.94 eV are HSE06's by our DFT code for the crystal's own cell, whose atoms were relaxed likewise, but on a k-mesh and with its symmetry kept. That hardly changed the gap.", "At each structure's end our DFT code searched for a lower electronic state, with the net spin free. The atoms were held in that search, so it can miss a state that is lower only once they have moved. For the states that count it found none more than 0.03 eV lower.", "With r²SCAN+rVV10, VASP also relaxed the states that are stable or nearly so in a larger supercell, of 96 atoms whose images lie 14.2 Å apart, and corrected them likewise. That changed their energies by +0.02 eV at 0. HSE06 wasn't run in that cell, and its energies at those charges are given the same changes. Any other charge takes the change of the nearest one that was repeated.", "The defect is neutral at every Fermi level, with no level found in the gap. No positive state was found to be stable in the gap (though the crossing (+2/0) lies only 0.14 eV inside the valence band). No negative state was found to be stable in the gap.", "Counting from the valence-band top, the study from r²SCAN+rVV10's energies, in the same gap, has no level in the gap.", "At a charge of 0, it has 4 Se at 2.77 Å, where Zn had 4 Se at 2.47 Å.", "At a charge of +2 it can rearrange, but the best such structure that was found misses being stable by 0.27 eV where it comes nearest: it has 5 Se at 2.74 to 3.29 Å and 2 Mg at 3.30 to 3.33 Å, where Zn had 4 Se at 2.47 Å, and lies 1.6 Å off the site, and 2 Se atoms have moved 0.9 to 1.1 Å off their sites, and two Se have formed a bond of 2.38 Å.", "The defect's own relaxation in HSE06 gained 0.02 eV at +2 and 0.00 eV at 0.", "HSE06 often makes so wide a gap too narrow, by a few tenths of an eV or, in the widest, by over 2 eV, so levels may lie further from one edge or both than is given, and one just inside the true gap may be missed."], "on DD-RSH-CAM": ["Our DFT code then relaxed the perfect cell and two of the defect's structures in DD-RSH-CAM, on the same lattice but without dispersion forces. The perfect cell's atoms moved by up to 0.02 Å, which gained 0.04 eV, and the defect's structures were given the same moves beforehand. The valence-band top and the gap of 3.75 eV are DD-RSH-CAM's by our DFT code for the crystal's own cell, whose atoms were relaxed likewise, but on a k-mesh and with its symmetry kept. That widened the gap by 0.01 eV. DD-RSH-CAM's share of exact exchange falls from 100% at short range to 19% at long range, which is the inverse of the crystal's electronic permittivity, and is half way between at 0.4 Å.", "At each structure's end our DFT code searched for a lower electronic state, with the net spin free. The atoms were held in that search, so it can miss a state that is lower only once they have moved. For the states that count it found none more than 0.03 eV lower.", "With r²SCAN+rVV10, VASP also relaxed the states that are stable or nearly so in a larger supercell, of 96 atoms whose images lie 14.2 Å apart, and corrected them likewise. That changed their energies by +0.02 eV at 0. DD-RSH-CAM wasn't run in that cell, and its energies at those charges are given the same changes. Any other charge takes the change of the nearest one that was repeated.", "As the Fermi level rises through the gap, the defect's charge goes from +2 to 0. (+2/0) lies 0.22 eV above the valence-band top and 3.53 eV below the conduction-band bottom. It takes more than one electron at once, and there the charge +1 lies at most 0.22 eV higher (which is what a free hole adds to the charge of 0), so the size of any negative U isn't known. No negative state was found to be stable in the gap.", "Counting from the valence-band top, the study from r²SCAN+rVV10's energies, in HSE06's gap of 2.9 eV, has no level in the gap.", "At a charge of 0, it has 4 Se at 2.73 Å, where Zn had 4 Se at 2.47 Å. At a charge of +2, it has 5 Se at 2.74 to 3.28 Å and 2 Mg at 3.29 to 3.32 Å, where Zn had 4 Se at 2.47 Å, and lies 1.6 Å off the site, and 2 Se atoms have moved 0.9 to 1.1 Å off their sites, and two Se have formed a bond of 2.37 Å.", "The defect's own relaxation in DD-RSH-CAM gained 0.03 eV at +2 and 0.01 eV at 0.", "That near the valence-band top, and at so high a charge, (+2/0) may not lie in the gap at all, given the error of the correction for the cell's size.", "This Ca has no valence electron left to give once the defect's charge is 0, so at +2 the further holes are on the host's atoms."]}, "run_times": ["HSE06 single point, with a search for lower states, in our DFT code (48 atoms): 129 s on 8 vCPUs (AMD EPYC).", "HSE06 relaxation, with a search for lower states, in our DFT code, 3 runs (48 atoms): 86 to 220 s each on 8 vCPUs (AMD EPYC).", "HSE06 band edges of the host in our DFT code (4 atoms): 5 s on 16 vCPUs (AMD EPYC).", "HSE06 relaxation of the host's own cell in our DFT code (4 atoms): 27 s on 8 vCPUs (Intel Xeon).", "HSE06 band edges of the host in our DFT code (4 atoms): 19 s on 8 vCPUs (Intel Xeon).", "DD-RSH-CAM single point, with a search for lower states, in our DFT code (48 atoms): 221 s on 8 vCPUs (AMD EPYC).", "DD-RSH-CAM relaxation, with a search for lower states, in our DFT code, 3 runs (48 atoms): 173 to 317 s each on 8 vCPUs (AMD EPYC, Intel Xeon).", "DD-RSH-CAM band edges of the host in our DFT code (4 atoms): 6 s on 16 vCPUs (AMD EPYC).", "DD-RSH-CAM relaxation of the host's own cell in our DFT code (4 atoms): 16 s on 8 vCPUs (Intel Xeon).", "DD-RSH-CAM band edges of the host in our DFT code (4 atoms): 14 s on 8 vCPUs (Intel Xeon).", "HSE06 single point of a reference in our DFT code, 2 runs (1 to 2 atoms): 12 to 15 s each on 8 vCPUs (AMD EPYC).", "r²SCAN+rVV10 single point, with a search for lower states, in our DFT code, 2 runs (48 atoms): 41 to 64 s each on 8 vCPUs (AMD EPYC, Intel Xeon).", "r²SCAN+rVV10 single point of a reference in our DFT code, 2 runs (1 to 2 atoms): 4 s each on 8 vCPUs (AMD EPYC)."]}